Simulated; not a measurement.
{"formula": "PdAgGa4", "space_group": "Fddd", "property": "relaxed structure and formation energy", "method": {"name": "r²SCAN", "program": "dft", "known_error": "On alloys and other crystals with few anions or none in our tests, it missed measured formation enthalpies by 0.05 eV per atom and volumes by 1.5% on average. Its competing phases and elements may have used any of our builds. Put on one zero, their energies agreed within 0.13 meV per atom in nine of ten, but about one magnetic run in fifty ended in another state."}, "notes": ["The hull is built from a list of measured and predicted phases of these elements, in the same method. Most of those were relaxed by a learned potential and then loosely by DFT, which in a few left the potential's cell as it was.", "In our tests the cohesive energies of 22 transition metals missed by 0.4 eV per atom on average, and a compound carries its elements' errors in proportion.", "The states at the Fermi level are averaged over about 0.1 eV.", "The formation energy is relative to fcc Pd (ferromagnetic in r²SCAN, unlike the real metal; the moments lower that metal by about 10 meV per Pd atom), fcc Ag and α-Ga.", "Our list of phases has no other structure of this formula, so none was compared."], "structure": {"origin_choice": 2, "cell": {"a": 7.231, "b": 8.737, "c": 13.47}, "sites": [["Pd", "8a", 0.125, 0.125, 0.125], ["Ag", "8b", 0.125, 0.125, 0.625], ["Ga", "32h", 0.1194, 0.3712, 0.2315]], "relaxed_in": "r²SCAN", "before_relaxation": {"source": "a calculated one from the Alexandria database", "space_group": "Fddd", "origin_choice": 2, "cell": {"a": 6.432, "b": 9.508, "c": 13.931}, "sites": [["Pd", "8a", 0.125, 0.125, 0.125], ["Ag", "8b", 0.125, 0.125, 0.625], ["Ga", "32h", 0.1228, 0.368, 0.222]]}}, "values": {"formation_energy_eV_per_atom": -0.175, "energy_above_hull_meV_per_atom": 60, "cohesive_energy_eV_per_atom": 3.23, "band_gap_eV": 0.0, "states_at_fermi_level_per_eV_per_atom": 0.33, "unenhanced_sommerfeld_coefficient_mJ_per_K2_per_mol_of_atoms": 0.77, "density_g_per_cm3": 7.7, "volume_Å3_per_atom": 17.73, "magnetic_order": "none", "dimensions_of_bonding": 3, "is_polar": false, "nearest_neighbours_Å": {"Pd–Ga": 2.59, "Ag–Ga": 2.64}, "neighbours": {"Pd": "8 Ga (4 at 2.59 and 4 at 2.62 Å)", "Ag": "8 Ga (4 at 2.64 and 4 at 2.67 Å)", "Ga": "2 Pd at 2.59 and 2.62 Å, 2 Ag at 2.64 and 2.67 Å and 5 Ga at 2.78 to 2.98 Å"}, "shortest_distances_of_other_pairs_Å": {"Pd–Ag": 3.62}, "lowest_mixture_of_other_formulas": [{"formula": "Pd3Ga7", "space_group": "Im-3m", "share_of_atoms": 0.556, "formation_energy_eV_per_atom": -0.418, "structure_is_from": "the Materials Project"}, {"formula": "Ag3Ga", "space_group": "R3", "share_of_atoms": 0.222, "formation_energy_eV_per_atom": -0.014, "structure_is_by_analogy": true}, {"formula": "Ga", "share_of_atoms": 0.222}], "energy_above_that_mixture_meV_per_atom": 60}, "notes_on_the_results": {"notes": ["DFT reaches this structure both by itself and after a learned potential has taken the relaxation's first steps. No distortion of lower symmetry was looked for, except any that an order of spins or orbitals brings, so the crystal may be unstable against one.", "No lower state came from starting with parallel spins."]}, "run_times": {"relaxation_and_ground_state": ["The learned potential PET-MAD, first guess at the structure, which DFT may not use (12 atoms): 18 s on 4 vCPUs (AMD EPYC).", "r²SCAN single point, 6 runs (12 atoms): from 14 s (144 k-points, light settings) to 39 s (392 k-points) on 4 vCPUs (Intel Xeon), summing to 2.6 min.", "r²SCAN relaxation, 2 runs (12 atoms): 9 s (189 k-points, 6 steps) and 23 s (392 k-points, 8 steps) on 16 vCPUs (AMD EPYC).", "r²SCAN relaxation, 2 runs (12 atoms, 75 k-points): 17 s (2 steps) and 22 s (13 steps) on 4 vCPUs.", "r²SCAN single point with band energies (12 atoms, 243 k-points, bands at 193 k-points): 23 s on 16 vCPUs (Intel Xeon).", "Together these used 29 vCPU-minutes."]}}